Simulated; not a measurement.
{"material": "amorphous Hf₀.₅In₀.₅O₁.₅N₀.₁₇ on 4H-SiC", "family": "amorphous insulators on GaN and silicon carbide", "design": {"channel": "4H-SiC", "host": "Hf", "guest": "In", "share": 0.5, "nitrogen": 0.1}, "what": "one periodic stack of amorphous Hf₀.₅In₀.₅O₁.₅N₀.₁₇ and 4H-SiC(0001), with two interfaces", "formula": "Hf19In19C120H24N7O68Si120", "method": "Quenched from the melt with the learned potential PET-MAD, and partly relaxed in r²SCAN with the channel's inner planes held. The barriers use this stack's line-up, HSE06 edges for the channel, and dielectric-dependent PBE0 edges for the vibrating glass. The channel is two mirrored halves, whose backs are capped with hydrogen and face each other across a gap.", "check_against_measurements": {"summary": "Barriers for holes were compared with 18 photoemission values from three groups, mostly of simple oxides on GaN. A change of insulator within one group's values was 0.63 eV off, against 1.03 eV for predicting no change, but among the metal oxides alone it was hardly better than predicting no change. Barriers for electrons failed the same check (1.6 eV off, no better than no change), and oxynitrides, the interface's own dipole and the other properties are unchecked.", "properties": {"barrier for holes": {"bar": "missed, with an error in a change of 0.63 eV, where 0.5 was allowed and predicting no change gives 1.03", "least_change_taken_as_resolved": "0.65 eV"}}, "failed": {"barrier for electrons": "an error in a change of 1.63 eV, against a bar of 0.50 and 1.60 for predicting no change"}}, "known_limit": "Against 12 measured cases on GaN and SiC, ten of this method's conduction edges were within about 0.8 eV, as often high as low. MgO's was about 3 eV too low, and that of an oxide of Al and Ti 1.5 eV too high. So a change in the barrier for electrons between insulators was no better than predicting none.", "caveats": ["By our own rule, a cell is partly crystallised if its cations' strongest Bragg peak is over half a perfect crystal's. Glassy ones have 0.15 to 0.4 of it, and some lie between.", "The hybrid's gaps of these glasses can miss those of real films by about 2 eV either way. Silica's is 9.9 eV against a measured 8.9 (Afanas'ev and Stesmans, 2000), and MgO's barriers on GaN are 2.3 eV for holes and 0.1 for electrons, against a measured 1.2 and 2.8 (Supardan and colleagues, 2019)."], "against_photoemission": "This very pair wasn't compared. In the check's Al₂Hf₂O₇ on 4H-SiC, the insulator's conduction edge over the channel's valence edge is 0.24 eV below one group's measured value, and the barrier for holes is 1.01 eV above one group's measured value. In the check's HfO₂ on 4H-SiC, the insulator's conduction edge over the channel's valence edge is 0.23 eV above one group's measured value, and the barrier for holes is 0.57 eV above one group's measured value. Nitrogen moves the valence edge, and this design may miss by another amount.", "quench_ps": 13.8, "partly_crystallised": false, "strongest_bragg_peak_of_the_cations": 0.411, "barriers_ev": {"electrons": -0.739, "holes": 1.209}, "r2scan_gap_at_one_k_point_ev": 1.589, "largest_force_left_ev_angstrom": 0.081, "structure_from_learned_potential": {"lattice_angstrom": [[9.228, 5.328, 0.0], [-9.228, 5.328, 0.0], [0.0, 0.0, 44.746]], "sites_fractional": [["Si", 0.0033, 0.5008, 0.6132], ["Si", 0.1676, 0.832, 0.6114], ["Si", 0.0035, 0.0028, 0.6109], ["Si", 0.1711, 0.3351, 0.6123], ["Si", 0.3375, 0.6659, 0.6136], ["Si", 0.3365, 0.1683, 0.6122], ["Si", 0.5012, 0.4999, 0.613], ["Si", 0.6666, 0.8323, 0.6119], ["Si", 0.5048, 0.0037, 0.6125], ["Si", 0.6705, 0.3354, 0.6134], ["Si", 0.8378, 0.6646, 0.6124], ["Si", 0.8364, 0.1705, 0.6123], ["C", 0.1701, 0.667, 0.5988], ["C", 0.3352, 0.0006, 0.5988], ["C", 0.1702, 0.1683, 0.598], ["C", 0.3364, 0.5004, 0.5984], ["C", 0.5021, 0.8354, 0.5985], ["C", 0.5024, 0.3344, 0.5989], ["C", 0.6693, 0.6655, 0.5991], ["C", 0.8346, 0.0006, 0.5987], ["C", 0.6693, 0.1688, 0.5985], ["C", 0.8365, 0.4997, 0.5984], ["C", 0.0019, 0.8342, 0.5982], ["C", 0.0046, 0.3355, 0.5985], ["Si", 0.1672, 0.6665, 0.5565], ["Si", 0.3336, 0.0001, 0.5563], ["Si", 0.1674, 0.1672, 0.5559], ["Si", 0.3337, 0.5001, 0.5563], ["Si", 0.5002, 0.8338, 0.5564], ["Si", 0.5004, 0.3337, 0.5565], ["Si", 0.6668, 0.666, 0.5565], ["Si", 0.8331, 0.0, 0.5562], ["Si", 0.667, 0.1671, 0.5564], ["Si", 0.8337, 0.4997, 0.5564], ["Si", 0.0001, 0.8332, 0.556], ["Si", 0.0009, 0.3341, 0.5563], ["C", 0.1667, 0.5, 0.5422], ["C", 0.3333, 0.8333, 0.5422], ["C", 0.1667, 1.0, 0.5422], ["C", 0.3333, 0.3333, 0.5422], ["C", 0.5, 0.6667, 0.5422], ["C", 0.5, 0.1667, 0.5422], ["C", 0.6667, 0.5, 0.5422], ["C", 0.8333, 0.8333, 0.5422], ["C", 0.6667, 1.0, 0.5422], ["C", 0.8333, 0.3333, 0.5422], ["C", 0.0, 0.6667, 0.5422], ["C", 0.0, 0.1667, 0.5422], ["Si", 0.1667, 0.5, 0.4999], ["Si", 0.3333, 0.8333, 0.4999], ["Si", 0.1667, 1.0, 0.4999], ["Si", 0.3333, 0.3333, 0.4999], ["Si", 0.5, 0.6667, 0.4999], ["Si", 0.5, 0.1667, 0.4999], ["Si", 0.6667, 0.5, 0.4999], ["Si", 0.8333, 0.8333, 0.4999], ["Si", 0.6667, 1.0, 0.4999], ["Si", 0.8333, 0.3333, 0.4999], ["Si", 0.0, 0.6667, 0.4999], ["Si", 0.0, 0.1667, 0.4999], ["C", 0.1667, 0.6667, 0.4858], ["C", 0.3333, 0.0, 0.4858], ["C", 0.1667, 0.1667, 0.4858], ["C", 0.3333, 0.5, 0.4858], ["C", 0.5, 0.8333, 0.4858], ["C", 0.5, 0.3333, 0.4858], ["C", 0.6667, 0.6667, 0.4858], ["C", 0.8333, 0.0, 0.4858], ["C", 0.6667, 0.1667, 0.4858], ["C", 0.8333, 0.5, 0.4858], ["C", 0.0, 0.8333, 0.4858], ["C", 0.0, 0.3333, 0.4858], ["Si", 0.1667, 0.6667, 0.4436], ["Si", 0.3333, 0.0, 0.4436], ["Si", 0.1667, 0.1667, 0.4436], ["Si", 0.3333, 0.5, 0.4436], ["Si", 0.5, 0.8333, 0.4436], ["Si", 0.5, 0.3333, 0.4436], ["Si", 0.6667, 0.6667, 0.4436], ["Si", 0.8333, 0.0, 0.4436], ["Si", 0.6667, 0.1667, 0.4436], ["Si", 0.8333, 0.5, 0.4436], ["Si", 0.0, 0.8333, 0.4436], ["Si", 0.0, 0.3333, 0.4436], ["C", 1.0, 0.5, 0.4297], ["C", 0.1667, 0.8333, 0.4297], ["C", 0.0, 0.0, 0.4297], ["C", 0.1667, 0.3333, 0.4297], ["C", 0.3333, 0.6667, 0.4297], ["C", 0.3333, 0.1667, 0.4297], ["C", 0.5, 0.5, 0.4297], ["C", 0.6667, 0.8333, 0.4297], ["C", 0.5, 1.0, 0.4297], ["C", 0.6667, 0.3333, 0.4297], ["C", 0.8333, 0.6667, 0.4297], ["C", 0.8333, 0.1667, 0.4297], ["Si", 1.0, 0.5, 0.3874], ["Si", 0.1667, 0.8333, 0.3874], ["Si", 0.0, 0.0, 0.3874], ["Si", 0.1667, 0.3333, 0.3874], ["Si", 0.3333, 0.6667, 0.3874], ["Si", 0.3333, 0.1667, 0.3874], ["Si", 0.5, 0.5, 0.3874], ["Si", 0.6667, 0.8333, 0.3874], ["Si", 0.5, 1.0, 0.3874], ["Si", 0.6667, 0.3333, 0.3874], ["Si", 0.8333, 0.6667, 0.3874], ["Si", 0.8333, 0.1667, 0.3874], ["C", 0.1667, 0.6667, 0.3733], ["C", 0.3333, 0.0, 0.3733], ["C", 0.1667, 0.1667, 0.3733], ["C", 0.3333, 0.5, 0.3733], ["C", 0.5, 0.8333, 0.3733], ["C", 0.5, 0.3333, 0.3733], ["C", 0.6667, 0.6667, 0.3733], ["C", 0.8333, 0.0, 0.3733], ["C", 0.6667, 0.1667, 0.3733], ["C", 0.8333, 0.5, 0.3733], ["C", 0.0, 0.8333, 0.3733], ["C", 0.0, 0.3333, 0.3733], ["H", 0.1667, 0.6667, 0.3494], ["H", 0.3333, 0.0, 0.3494], ["H", 0.1667, 0.1667, 0.3494], ["H", 0.3333, 0.5, 0.3494], ["H", 0.5, 0.8333, 0.3494], ["H", 0.5, 0.3333, 0.3494], ["H", 0.6667, 0.6667, 0.3494], ["H", 0.8333, 0.0, 0.3494], ["H", 0.6667, 0.1667, 0.3494], ["H", 0.8333, 0.5, 0.3494], ["H", 0.0, 0.8333, 0.3494], ["H", 0.0, 0.3333, 0.3494], ["Si", 0.999, 0.5036, 0.9996], ["Si", 0.1605, 0.8348, 0.998], ["Si", 0.9969, 0.9989, 0.0002], ["Si", 0.1631, 0.3422, 0.9976], ["Si", 0.3334, 0.6745, 0.9996], ["Si", 0.3324, 0.1711, 0.007], ["Si", 0.4959, 0.5069, 0.9978], ["Si", 0.6684, 0.8386, 0.0001], ["Si", 0.5001, 0.0038, 0.9984], ["Si", 0.6676, 0.3343, 0.9974], ["Si", 0.8299, 0.6654, 0.0012], ["Si", 0.8304, 0.1701, 0.0003], ["C", 0.1654, 0.6721, 0.0135], ["C", 0.3307, 0.0012, 0.0127], ["C", 0.165, 0.1723, 0.0127], ["C", 0.3298, 0.5042, 0.0132], ["C", 0.5004, 0.8391, 0.0137], ["C", 0.501, 0.3382, 0.0123], ["C", 0.6646, 0.6686, 0.0143], ["C", 0.8345, 0.0049, 0.0143], ["C", 0.6627, 0.1683, 0.0136], ["C", 0.8302, 0.4987, 0.014], ["C", 0.9979, 0.8334, 0.0143], ["C", 0.9983, 0.3364, 0.0139], ["Si", 0.1661, 0.6674, 0.0558], ["Si", 0.3329, 0.9992, 0.0565], ["Si", 0.1659, 0.1682, 0.0565], ["Si", 0.3326, 0.5011, 0.0556], ["Si", 0.5004, 0.8345, 0.056], ["Si", 0.5013, 0.3351, 0.0562], ["Si", 0.6661, 0.667, 0.0561], ["Si", 0.8333, 0.0005, 0.0562], ["Si", 0.6661, 0.1669, 0.0559], ["Si", 0.8327, 0.4991, 0.056], ["Si", 0.9994, 0.8326, 0.0563], ["Si", 0.0001, 0.3343, 0.056], ["C", 0.1667, 0.5, 0.0702], ["C", 0.3333, 0.8333, 0.0702], ["C", 0.1667, 1.0, 0.0702], ["C", 0.3333, 0.3333, 0.0702], ["C", 0.5, 0.6667, 0.0702], ["C", 0.5, 0.1667, 0.0702], ["C", 0.6667, 0.5, 0.0702], ["C", 0.8333, 0.8333, 0.0702], ["C", 0.6667, 1.0, 0.0702], ["C", 0.8333, 0.3333, 0.0702], ["C", 0.0, 0.6667, 0.0702], ["C", 0.0, 0.1667, 0.0702], ["Si", 0.1667, 0.5, 0.1125], ["Si", 0.3333, 0.8333, 0.1125], ["Si", 0.1667, 1.0, 0.1125], ["Si", 0.3333, 0.3333, 0.1125], ["Si", 0.5, 0.6667, 0.1125], ["Si", 0.5, 0.1667, 0.1125], ["Si", 0.6667, 0.5, 0.1125], ["Si", 0.8333, 0.8333, 0.1125], ["Si", 0.6667, 1.0, 0.1125], ["Si", 0.8333, 0.3333, 0.1125], ["Si", 0.0, 0.6667, 0.1125], ["Si", 0.0, 0.1667, 0.1125], ["C", 0.1667, 0.6667, 0.1266], ["C", 0.3333, 0.0, 0.1266], ["C", 0.1667, 0.1667, 0.1266], ["C", 0.3333, 0.5, 0.1266], ["C", 0.5, 0.8333, 0.1266], ["C", 0.5, 0.3333, 0.1266], ["C", 0.6667, 0.6667, 0.1266], ["C", 0.8333, 0.0, 0.1266], ["C", 0.6667, 0.1667, 0.1266], ["C", 0.8333, 0.5, 0.1266], ["C", 0.0, 0.8333, 0.1266], ["C", 0.0, 0.3333, 0.1266], ["Si", 0.1667, 0.6667, 0.1688], ["Si", 0.3333, 0.0, 0.1688], ["Si", 0.1667, 0.1667, 0.1688], ["Si", 0.3333, 0.5, 0.1688], ["Si", 0.5, 0.8333, 0.1688], ["Si", 0.5, 0.3333, 0.1688], ["Si", 0.6667, 0.6667, 0.1688], ["Si", 0.8333, 0.0, 0.1688], ["Si", 0.6667, 0.1667, 0.1688], ["Si", 0.8333, 0.5, 0.1688], ["Si", 0.0, 0.8333, 0.1688], ["Si", 0.0, 0.3333, 0.1688], ["C", 1.0, 0.5, 0.1828], ["C", 0.1667, 0.8333, 0.1828], ["C", 0.0, 0.0, 0.1828], ["C", 0.1667, 0.3333, 0.1828], ["C", 0.3333, 0.6667, 0.1828], ["C", 0.3333, 0.1667, 0.1828], ["C", 0.5, 0.5, 0.1828], ["C", 0.6667, 0.8333, 0.1828], ["C", 0.5, 1.0, 0.1828], ["C", 0.6667, 0.3333, 0.1828], ["C", 0.8333, 0.6667, 0.1828], ["C", 0.8333, 0.1667, 0.1828], ["Si", 1.0, 0.5, 0.2251], ["Si", 0.1667, 0.8333, 0.2251], ["Si", 0.0, 0.0, 0.2251], ["Si", 0.1667, 0.3333, 0.2251], ["Si", 0.3333, 0.6667, 0.2251], ["Si", 0.3333, 0.1667, 0.2251], ["Si", 0.5, 0.5, 0.2251], ["Si", 0.6667, 0.8333, 0.2251], ["Si", 0.5, 1.0, 0.2251], ["Si", 0.6667, 0.3333, 0.2251], ["Si", 0.8333, 0.6667, 0.2251], ["Si", 0.8333, 0.1667, 0.2251], ["C", 0.1667, 0.6667, 0.2392], ["C", 0.3333, 0.0, 0.2392], ["C", 0.1667, 0.1667, 0.2392], ["C", 0.3333, 0.5, 0.2392], ["C", 0.5, 0.8333, 0.2392], ["C", 0.5, 0.3333, 0.2392], ["C", 0.6667, 0.6667, 0.2392], ["C", 0.8333, 0.0, 0.2392], ["C", 0.6667, 0.1667, 0.2392], ["C", 0.8333, 0.5, 0.2392], ["C", 0.0, 0.8333, 0.2392], ["C", 0.0, 0.3333, 0.2392], ["H", 0.1667, 0.6667, 0.2631], ["H", 0.3333, 0.0, 0.2631], ["H", 0.1667, 0.1667, 0.2631], ["H", 0.3333, 0.5, 0.2631], ["H", 0.5, 0.8333, 0.2631], ["H", 0.5, 0.3333, 0.2631], ["H", 0.6667, 0.6667, 0.2631], ["H", 0.8333, 0.0, 0.2631], ["H", 0.6667, 0.1667, 0.2631], ["H", 0.8333, 0.5, 0.2631], ["H", 0.0, 0.8333, 0.2631], ["H", 0.0, 0.3333, 0.2631], ["O", 0.0802, 0.0051, 0.8727], ["O", 0.3442, 0.396, 0.8994], ["O", 0.6857, 0.679, 0.7007], ["In", 0.3294, 0.5229, 0.933], ["O", 0.8119, 0.8145, 0.8026], ["O", 0.199, 0.6163, 0.8405], ["O", 0.6728, 0.3302, 0.9608], ["In", 0.1697, 0.9941, 0.678], ["N", 0.9527, 0.6819, 0.7736], ["O", 0.0883, 0.3665, 0.8945], ["O", 0.924, 0.386, 0.847], ["O", 0.2418, 0.9196, 0.7619], ["In", 0.2625, 0.2678, 0.8094], ["O", 0.5561, 0.9584, 0.7608], ["O", 0.1651, 0.8474, 0.9609], ["O", 0.8509, 0.0557, 0.7581], ["O", 0.8555, 0.6695, 0.649], ["N", 0.3548, 0.6647, 0.651], ["O", 0.4906, 0.4963, 0.6504], ["In", 0.8052, 0.6779, 0.7387], ["O", 0.0073, 0.9935, 0.9648], ["In", 0.3302, 0.6253, 0.8081], ["Hf", 0.8599, 0.521, 0.9336], ["O", 0.5032, 0.0115, 0.6495], ["O", 0.7157, 0.2468, 0.8021], ["In", 0.6989, 0.0167, 0.7236], ["Hf", 0.6995, 0.3097, 0.7585], ["O", 0.4188, 0.4937, 0.8005], ["O", 0.6529, 0.4736, 0.7626], ["Hf", 0.8526, 0.6953, 0.8763], ["Hf", 0.5086, 0.6739, 0.6807], ["O", 0.8606, 0.5163, 0.7169], ["In", 0.0408, 0.5665, 0.7492], ["O", 0.4839, 0.9532, 0.9037], ["Hf", 0.997, 0.204, 0.678], ["O", 0.8334, 0.3433, 0.914], ["In", 0.3366, 0.8248, 0.6731], ["O", 0.1159, 0.3372, 0.7922], ["Hf", 0.6365, 0.1513, 0.9266], ["O", 0.8073, 0.0515, 0.8179], ["O", 0.274, 0.2701, 0.7577], ["In", 0.5206, 0.4175, 0.8784], ["Hf", 0.9371, 0.9722, 0.8364], ["O", 0.491, 0.006, 0.9612], ["In", 0.7074, 0.3044, 0.8561], ["O", 0.3488, 0.9984, 0.7018], ["In", 0.8396, 0.838, 0.6737], ["O", 0.2517, 0.9628, 0.9081], ["O", 0.3372, 0.1719, 0.6496], ["In", 0.352, 0.8269, 0.7402], ["O", 0.4928, 0.179, 0.7721], ["O", 0.1502, 0.3507, 0.9612], ["O", 0.1652, 0.6894, 0.7068], ["Hf", 0.6913, 0.888, 0.7855], ["O", 0.1763, 0.3248, 0.6493], ["O", 0.8651, 0.8182, 0.9143], ["O", 0.9972, 0.511, 0.9634], ["In", 0.3336, 0.1245, 0.7407], ["Hf", 0.9206, 0.2682, 0.812], ["Hf", 0.0901, 0.5425, 0.8772], ["O", 0.5133, 0.8309, 0.8116], ["O", 0.8494, 0.0156, 0.6959], ["Hf", 0.955, 0.2358, 0.928], ["O", 0.0286, 0.3308, 0.7115], ["O", 0.3871, 0.502, 0.7086], ["O", 0.0499, 0.2048, 0.8418], ["O", 0.7685, 0.8316, 0.8616], ["Hf", 0.065, 0.9514, 0.9253], ["N", 0.4941, 0.517, 0.9606], ["In", 0.6468, 0.8933, 0.8887], ["O", 0.6725, 0.3411, 0.6494], ["Hf", 0.3603, 0.0574, 0.8677], ["O", 0.9945, 0.8171, 0.6995], ["O", 0.4644, 0.2872, 0.7067], ["O", 0.6628, 0.8189, 0.6487], ["O", 0.5414, 0.6928, 0.9076], ["In", 0.5579, 0.1879, 0.6806], ["Hf", 0.6657, 0.6822, 0.9393], ["O", 0.2561, 0.6525, 0.9077], ["O", 0.7005, 0.5425, 0.9093], ["O", 0.0807, 0.1436, 0.9184], ["Hf", 0.1167, 0.8624, 0.8005], ["O", 0.9131, 0.3582, 0.7666], ["Hf", 0.9786, 0.6231, 0.6818], ["O", 0.8266, 0.6555, 0.9645], ["In", 0.463, 0.4965, 0.7544], ["O", 0.55, 0.0933, 0.8484], ["O", 0.0102, 0.0109, 0.6481], ["O", 0.8482, 0.1823, 0.6482], ["In", 0.5033, 0.0322, 0.804], ["O", 0.6792, 0.8447, 0.9643], ["O", 0.0046, 0.5081, 0.6496], ["N", 0.7058, 0.5053, 0.8491], ["In", 0.7805, 0.6023, 0.8071], ["O", 0.9762, 0.7757, 0.8369], ["N", 0.7749, 0.0911, 0.9064], ["In", 0.0563, 0.2439, 0.75], ["O", 0.6744, 0.1974, 0.7189], ["O", 0.8197, 0.1745, 0.9641], ["Hf", 0.3473, 0.3389, 0.6805], ["O", 0.1627, 0.1685, 0.6982], ["O", 0.6281, 0.7193, 0.7562], ["Hf", 0.1695, 0.2306, 0.8783], ["O", 0.2539, 0.6358, 0.7646], ["O", 0.3343, 0.6924, 0.9633], ["O", 0.1614, 0.8279, 0.649], ["N", 0.9894, 0.6424, 0.8981], ["O", 0.5005, 0.8349, 0.7051], ["N", 0.3451, 0.2344, 0.8518], ["Hf", 0.3176, 0.8329, 0.9314], ["O", 0.545, 0.2288, 0.8949], ["O", 0.2923, 0.9387, 0.8275], ["O", 0.1007, 0.0368, 0.802]]}, "structure_after_r2scan": {"lattice_angstrom": [[9.228, 5.328, 0.0], [-9.228, 5.328, 0.0], [0.0, 0.0, 44.746]], "sites_fractional": [["Si", 0.0029, 0.4997, 0.6131], ["Si", 0.1673, 0.8311, 0.6115], ["Si", 0.003, 0.002, 0.6112], ["Si", 0.1702, 0.3337, 0.6124], ["Si", 0.3376, 0.6646, 0.6138], ["Si", 0.3358, 0.167, 0.6119], ["Si", 0.5005, 0.4982, 0.6129], ["Si", 0.6668, 0.8315, 0.6123], ["Si", 0.5048, 0.0029, 0.6127], ["Si", 0.6698, 0.3344, 0.6136], ["Si", 0.8376, 0.6646, 0.6126], ["Si", 0.8355, 0.1696, 0.6125], ["C", 0.1699, 0.6661, 0.5989], ["C", 0.335, 0.9997, 0.5989], ["C", 0.1696, 0.1674, 0.5981], ["C", 0.3357, 0.4989, 0.5985], ["C", 0.5022, 0.8346, 0.5988], ["C", 0.5021, 0.3334, 0.5989], ["C", 0.6688, 0.6647, 0.5993], ["C", 0.8341, 0.0, 0.599], ["C", 0.669, 0.1682, 0.5986], ["C", 0.836, 0.4991, 0.5986], ["C", 0.0018, 0.8339, 0.5983], ["C", 0.0039, 0.3343, 0.5987], ["Si", 0.1673, 0.6663, 0.5565], ["Si", 0.3336, 0.9998, 0.5563], ["Si", 0.1673, 0.167, 0.556], ["Si", 0.3335, 0.4998, 0.5564], ["Si", 0.5003, 0.8336, 0.5565], ["Si", 0.5004, 0.3335, 0.5565], ["Si", 0.6668, 0.6657, 0.5565], ["Si", 0.833, 0.9999, 0.5564], ["Si", 0.667, 0.1669, 0.5564], ["Si", 0.8336, 0.4996, 0.5565], ["Si", 0.0002, 0.8332, 0.556], ["Si", 0.0008, 0.3339, 0.5564], ["C", 0.1667, 0.5, 0.5422], ["C", 0.3333, 0.8333, 0.5422], ["C", 0.1667, 1.0, 0.5422], ["C", 0.3333, 0.3333, 0.5422], ["C", 0.5, 0.6667, 0.5422], ["C", 0.5, 0.1667, 0.5422], ["C", 0.6667, 0.5, 0.5422], ["C", 0.8333, 0.8333, 0.5422], ["C", 0.6667, 1.0, 0.5422], ["C", 0.8333, 0.3333, 0.5422], ["C", 0.0, 0.6667, 0.5422], ["C", 0.0, 0.1667, 0.5422], ["Si", 0.1667, 0.5, 0.4999], ["Si", 0.3333, 0.8333, 0.4999], ["Si", 0.1667, 1.0, 0.4999], ["Si", 0.3333, 0.3333, 0.4999], ["Si", 0.5, 0.6667, 0.4999], ["Si", 0.5, 0.1667, 0.4999], ["Si", 0.6667, 0.5, 0.4999], ["Si", 0.8333, 0.8333, 0.4999], ["Si", 0.6667, 1.0, 0.4999], ["Si", 0.8333, 0.3333, 0.4999], ["Si", 0.0, 0.6667, 0.4999], ["Si", 0.0, 0.1667, 0.4999], ["C", 0.1667, 0.6667, 0.4858], ["C", 0.3333, 0.0, 0.4858], ["C", 0.1667, 0.1667, 0.4858], ["C", 0.3333, 0.5, 0.4858], ["C", 0.5, 0.8333, 0.4858], ["C", 0.5, 0.3333, 0.4858], ["C", 0.6667, 0.6667, 0.4858], ["C", 0.8333, 0.0, 0.4858], ["C", 0.6667, 0.1667, 0.4858], ["C", 0.8333, 0.5, 0.4858], ["C", 0.0, 0.8333, 0.4858], ["C", 0.0, 0.3333, 0.4858], ["Si", 0.1667, 0.6667, 0.4436], ["Si", 0.3333, 0.0, 0.4436], ["Si", 0.1667, 0.1667, 0.4436], ["Si", 0.3333, 0.5, 0.4436], ["Si", 0.5, 0.8333, 0.4436], ["Si", 0.5, 0.3333, 0.4436], ["Si", 0.6667, 0.6667, 0.4436], ["Si", 0.8333, 0.0, 0.4436], ["Si", 0.6667, 0.1667, 0.4436], ["Si", 0.8333, 0.5, 0.4436], ["Si", 0.0, 0.8333, 0.4436], ["Si", 0.0, 0.3333, 0.4436], ["C", 1.0, 0.5, 0.4297], ["C", 0.1667, 0.8333, 0.4297], ["C", 0.0, 0.0, 0.4297], ["C", 0.1667, 0.3333, 0.4297], ["C", 0.3333, 0.6667, 0.4297], ["C", 0.3333, 0.1667, 0.4297], ["C", 0.5, 0.5, 0.4297], ["C", 0.6667, 0.8333, 0.4297], ["C", 0.5, 1.0, 0.4297], ["C", 0.6667, 0.3333, 0.4297], ["C", 0.8333, 0.6667, 0.4297], ["C", 0.8333, 0.1667, 0.4297], ["Si", 1.0, 0.5, 0.3874], ["Si", 0.1667, 0.8333, 0.3874], ["Si", 0.0, 0.0, 0.3874], ["Si", 0.1667, 0.3333, 0.3874], ["Si", 0.3333, 0.6667, 0.3874], ["Si", 0.3333, 0.1667, 0.3874], ["Si", 0.5, 0.5, 0.3874], ["Si", 0.6667, 0.8333, 0.3874], ["Si", 0.5, 1.0, 0.3874], ["Si", 0.6667, 0.3333, 0.3874], ["Si", 0.8333, 0.6667, 0.3874], ["Si", 0.8333, 0.1667, 0.3874], ["C", 0.1667, 0.6667, 0.3733], ["C", 0.3333, 0.0, 0.3733], ["C", 0.1667, 0.1667, 0.3733], ["C", 0.3333, 0.5, 0.3733], ["C", 0.5, 0.8333, 0.3733], ["C", 0.5, 0.3333, 0.3733], ["C", 0.6667, 0.6667, 0.3733], ["C", 0.8333, 0.0, 0.3733], ["C", 0.6667, 0.1667, 0.3733], ["C", 0.8333, 0.5, 0.3733], ["C", 0.0, 0.8333, 0.3733], ["C", 0.0, 0.3333, 0.3733], ["H", 0.1667, 0.6667, 0.3494], ["H", 0.3333, 0.0, 0.3494], ["H", 0.1667, 0.1667, 0.3494], ["H", 0.3333, 0.5, 0.3494], ["H", 0.5, 0.8333, 0.3494], ["H", 0.5, 0.3333, 0.3494], ["H", 0.6667, 0.6667, 0.3494], ["H", 0.8333, 0.0, 0.3494], ["H", 0.6667, 0.1667, 0.3494], ["H", 0.8333, 0.5, 0.3494], ["H", 0.0, 0.8333, 0.3494], ["H", 0.0, 0.3333, 0.3494], ["Si", 0.998, 0.5015, 0.9999], ["Si", 0.1596, 0.8317, 0.9985], ["Si", 0.9945, 0.995, 0.9999], ["Si", 0.1615, 0.3377, 0.998], ["Si", 0.332, 0.6697, 0.0], ["Si", 0.3314, 0.168, 0.0068], ["Si", 0.4944, 0.5027, 0.9975], ["Si", 0.667, 0.8343, 0.0003], ["Si", 0.4986, 0.999, 0.9988], ["Si", 0.6661, 0.3298, 0.9979], ["Si", 0.8277, 0.661, 0.0008], ["Si", 0.8289, 0.1662, 0.0005], ["C", 0.165, 0.6693, 0.0137], ["C", 0.3299, 0.9986, 0.0129], ["C", 0.1633, 0.1681, 0.0127], ["C", 0.3287, 0.5002, 0.0133], ["C", 0.4992, 0.8349, 0.0139], ["C", 0.4999, 0.3351, 0.0124], ["C", 0.6633, 0.665, 0.0143], ["C", 0.8329, 0.0015, 0.0144], ["C", 0.6616, 0.1644, 0.0138], ["C", 0.8291, 0.4959, 0.0142], ["C", 0.9961, 0.8302, 0.0139], ["C", 0.9967, 0.3335, 0.0139], ["Si", 0.1659, 0.667, 0.0558], ["Si", 0.3328, 0.9989, 0.0565], ["Si", 0.1656, 0.1674, 0.0564], ["Si", 0.3324, 0.5004, 0.0555], ["Si", 0.5004, 0.8338, 0.0559], ["Si", 0.5011, 0.3345, 0.0562], ["Si", 0.6657, 0.6662, 0.0559], ["Si", 0.8331, 0.9998, 0.0561], ["Si", 0.6659, 0.1662, 0.0559], ["Si", 0.8324, 0.4986, 0.056], ["Si", 0.9988, 0.8318, 0.056], ["Si", 0.9997, 0.3338, 0.0559], ["C", 0.1667, 0.5, 0.0702], ["C", 0.3333, 0.8333, 0.0702], ["C", 0.1667, 1.0, 0.0702], ["C", 0.3333, 0.3333, 0.0702], ["C", 0.5, 0.6667, 0.0702], ["C", 0.5, 0.1667, 0.0702], ["C", 0.6667, 0.5, 0.0702], ["C", 0.8333, 0.8333, 0.0702], ["C", 0.6667, 1.0, 0.0702], ["C", 0.8333, 0.3333, 0.0702], ["C", 0.0, 0.6667, 0.0702], ["C", 0.0, 0.1667, 0.0702], ["Si", 0.1667, 0.5, 0.1125], ["Si", 0.3333, 0.8333, 0.1125], ["Si", 0.1667, 1.0, 0.1125], ["Si", 0.3333, 0.3333, 0.1125], ["Si", 0.5, 0.6667, 0.1125], ["Si", 0.5, 0.1667, 0.1125], ["Si", 0.6667, 0.5, 0.1125], ["Si", 0.8333, 0.8333, 0.1125], ["Si", 0.6667, 1.0, 0.1125], ["Si", 0.8333, 0.3333, 0.1125], ["Si", 0.0, 0.6667, 0.1125], ["Si", 0.0, 0.1667, 0.1125], ["C", 0.1667, 0.6667, 0.1266], ["C", 0.3333, 0.0, 0.1266], ["C", 0.1667, 0.1667, 0.1266], ["C", 0.3333, 0.5, 0.1266], ["C", 0.5, 0.8333, 0.1266], ["C", 0.5, 0.3333, 0.1266], ["C", 0.6667, 0.6667, 0.1266], ["C", 0.8333, 0.0, 0.1266], ["C", 0.6667, 0.1667, 0.1266], ["C", 0.8333, 0.5, 0.1266], ["C", 0.0, 0.8333, 0.1266], ["C", 0.0, 0.3333, 0.1266], ["Si", 0.1667, 0.6667, 0.1688], ["Si", 0.3333, 0.0, 0.1688], ["Si", 0.1667, 0.1667, 0.1688], ["Si", 0.3333, 0.5, 0.1688], ["Si", 0.5, 0.8333, 0.1688], ["Si", 0.5, 0.3333, 0.1688], ["Si", 0.6667, 0.6667, 0.1688], ["Si", 0.8333, 0.0, 0.1688], ["Si", 0.6667, 0.1667, 0.1688], ["Si", 0.8333, 0.5, 0.1688], ["Si", 0.0, 0.8333, 0.1688], ["Si", 0.0, 0.3333, 0.1688], ["C", 1.0, 0.5, 0.1828], ["C", 0.1667, 0.8333, 0.1828], ["C", 0.0, 0.0, 0.1828], ["C", 0.1667, 0.3333, 0.1828], ["C", 0.3333, 0.6667, 0.1828], ["C", 0.3333, 0.1667, 0.1828], ["C", 0.5, 0.5, 0.1828], ["C", 0.6667, 0.8333, 0.1828], ["C", 0.5, 1.0, 0.1828], ["C", 0.6667, 0.3333, 0.1828], ["C", 0.8333, 0.6667, 0.1828], ["C", 0.8333, 0.1667, 0.1828], ["Si", 1.0, 0.5, 0.2251], ["Si", 0.1667, 0.8333, 0.2251], ["Si", 0.0, 0.0, 0.2251], ["Si", 0.1667, 0.3333, 0.2251], ["Si", 0.3333, 0.6667, 0.2251], ["Si", 0.3333, 0.1667, 0.2251], ["Si", 0.5, 0.5, 0.2251], ["Si", 0.6667, 0.8333, 0.2251], ["Si", 0.5, 1.0, 0.2251], ["Si", 0.6667, 0.3333, 0.2251], ["Si", 0.8333, 0.6667, 0.2251], ["Si", 0.8333, 0.1667, 0.2251], ["C", 0.1667, 0.6667, 0.2392], ["C", 0.3333, 0.0, 0.2392], ["C", 0.1667, 0.1667, 0.2392], ["C", 0.3333, 0.5, 0.2392], ["C", 0.5, 0.8333, 0.2392], ["C", 0.5, 0.3333, 0.2392], ["C", 0.6667, 0.6667, 0.2392], ["C", 0.8333, 0.0, 0.2392], ["C", 0.6667, 0.1667, 0.2392], ["C", 0.8333, 0.5, 0.2392], ["C", 0.0, 0.8333, 0.2392], ["C", 0.0, 0.3333, 0.2392], ["H", 0.1667, 0.6667, 0.2631], ["H", 0.3333, 0.0, 0.2631], ["H", 0.1667, 0.1667, 0.2631], ["H", 0.3333, 0.5, 0.2631], ["H", 0.5, 0.8333, 0.2631], ["H", 0.5, 0.3333, 0.2631], ["H", 0.6667, 0.6667, 0.2631], ["H", 0.8333, 0.0, 0.2631], ["H", 0.6667, 0.1667, 0.2631], ["H", 0.8333, 0.5, 0.2631], ["H", 0.0, 0.8333, 0.2631], ["H", 0.0, 0.3333, 0.2631], ["O", 0.0596, 0.9813, 0.8742], ["O", 0.3449, 0.3895, 0.8962], ["O", 0.69, 0.6804, 0.7015], ["In", 0.329, 0.5081, 0.9321], ["O", 0.8094, 0.7885, 0.8021], ["O", 0.1952, 0.5929, 0.8413], ["O", 0.6709, 0.3212, 0.9612], ["In", 0.1702, 0.9959, 0.6775], ["N", 0.9548, 0.656, 0.773], ["O", 0.0831, 0.3405, 0.8944], ["O", 0.9227, 0.3585, 0.847], ["O", 0.2489, 0.894, 0.7631], ["In", 0.2607, 0.2358, 0.8092], ["O", 0.5535, 0.9377, 0.7619], ["O", 0.1644, 0.8437, 0.9612], ["O", 0.8474, 0.0266, 0.7574], ["O", 0.856, 0.6709, 0.6493], ["N", 0.3557, 0.6617, 0.6513], ["O", 0.4892, 0.4922, 0.6505], ["In", 0.8046, 0.6583, 0.7389], ["O", 0.9977, 0.9884, 0.9642], ["In", 0.3216, 0.5935, 0.8083], ["Hf", 0.85, 0.501, 0.9343], ["O", 0.5044, 0.0093, 0.6497], ["O", 0.7059, 0.2162, 0.8049], ["In", 0.695, 0.0035, 0.7242], ["Hf", 0.6875, 0.2832, 0.7616], ["O", 0.4093, 0.4611, 0.8009], ["O", 0.6501, 0.4507, 0.7628], ["Hf", 0.8497, 0.6755, 0.8764], ["Hf", 0.5097, 0.6661, 0.6803], ["O", 0.8628, 0.5119, 0.7142], ["In", 0.0324, 0.5274, 0.746], ["O", 0.4779, 0.9367, 0.9042], ["Hf", 0.9963, 0.2152, 0.6784], ["O", 0.8396, 0.3251, 0.9165], ["In", 0.3383, 0.8218, 0.6732], ["O", 0.108, 0.3021, 0.7899], ["Hf", 0.6439, 0.1336, 0.9279], ["O", 0.8048, 0.0261, 0.8174], ["O", 0.273, 0.2395, 0.7572], ["In", 0.5204, 0.3942, 0.878], ["Hf", 0.9352, 0.9482, 0.836], ["O", 0.4884, 0.9961, 0.9617], ["In", 0.7039, 0.2784, 0.854], ["O", 0.3467, 0.9945, 0.7006], ["In", 0.8424, 0.8411, 0.6747], ["O", 0.2447, 0.9414, 0.9073], ["O", 0.3362, 0.1702, 0.6494], ["In", 0.3484, 0.7923, 0.7413], ["O", 0.4835, 0.1563, 0.776], ["O", 0.1477, 0.3412, 0.9615], ["O", 0.1687, 0.6811, 0.7065], ["Hf", 0.6869, 0.8597, 0.7854], ["O", 0.1744, 0.3244, 0.6497], ["O", 0.8636, 0.8007, 0.9145], ["O", 0.9963, 0.5114, 0.9639], ["In", 0.3396, 0.0989, 0.7413], ["Hf", 0.9198, 0.2428, 0.8115], ["Hf", 0.0823, 0.5172, 0.8778], ["O", 0.5079, 0.798, 0.8117], ["O", 0.8539, 0.0235, 0.6959], ["Hf", 0.9592, 0.2114, 0.929], ["O", 0.0274, 0.3314, 0.7149], ["O", 0.3884, 0.4944, 0.7088], ["O", 0.0536, 0.1836, 0.8405], ["O", 0.7618, 0.8091, 0.8606], ["Hf", 0.0619, 0.9346, 0.9258], ["N", 0.4927, 0.5098, 0.9601], ["In", 0.6394, 0.884, 0.8841], ["O", 0.6713, 0.34, 0.6497], ["Hf", 0.3719, 0.0312, 0.8697], ["O", 0.9995, 0.8192, 0.6997], ["O", 0.4609, 0.2772, 0.7069], ["O", 0.6641, 0.8173, 0.6492], ["O", 0.5383, 0.6902, 0.9072], ["In", 0.5619, 0.1858, 0.6807], ["Hf", 0.6631, 0.6787, 0.9382], ["O", 0.2461, 0.6314, 0.9088], ["O", 0.6936, 0.5283, 0.909], ["O", 0.1023, 0.1367, 0.9195], ["Hf", 0.1188, 0.8341, 0.8009], ["O", 0.8984, 0.3364, 0.7692], ["Hf", 0.9839, 0.6268, 0.6807], ["O", 0.8202, 0.6449, 0.9642], ["In", 0.4562, 0.4689, 0.7546], ["O", 0.5598, 0.053, 0.8509], ["O", 0.0099, 0.011, 0.6484], ["O", 0.8452, 0.1826, 0.6487], ["In", 0.4994, 0.0001, 0.8058], ["O", 0.6763, 0.8359, 0.9645], ["O", 0.0054, 0.5047, 0.6497], ["N", 0.7078, 0.4819, 0.8489], ["In", 0.7855, 0.5803, 0.8071], ["O", 0.9762, 0.7551, 0.837], ["N", 0.7755, 0.0634, 0.9088], ["In", 0.057, 0.2074, 0.7479], ["O", 0.6643, 0.1817, 0.7207], ["O", 0.8179, 0.167, 0.9643], ["Hf", 0.3476, 0.3325, 0.6805], ["O", 0.1564, 0.1703, 0.6985], ["O", 0.6175, 0.6896, 0.757], ["Hf", 0.1696, 0.2097, 0.8779], ["O", 0.2443, 0.602, 0.765], ["O", 0.3324, 0.6833, 0.9637], ["O", 0.1623, 0.8265, 0.6492], ["N", 0.9815, 0.619, 0.898], ["O", 0.4988, 0.8242, 0.7056], ["N", 0.3453, 0.2029, 0.8528], ["Hf", 0.3125, 0.8158, 0.932], ["O", 0.5529, 0.2109, 0.8945], ["O", 0.2941, 0.9142, 0.8291], ["O", 0.1013, 0.0072, 0.8018]]}, "definitions": "The barrier for holes is the channel's valence edge less the insulator's, and that for electrons is the insulator's conduction edge less the channel's. By our own rule, the glass's valence edge passes over one filled level for every 20 anions, which in oxides usually puts it 0.2 to 0.7 eV under the highest, and with nitrogen can put it further. Its conduction edge passes over up to as many empty levels that are spread over fewer than ten atoms.", "run_times": ["r²SCAN and HSE06 on the channel's crystal (8 atoms): 8 s on 16 vCPUs (Intel Xeon).", "melt, quench and vibrations of the glass with PET-MAD, 6 runs (112 atoms): 1,562 to 2,369 s each on 4 vCPUs (AMD EPYC, Intel Xeon).", "r²SCAN relaxation of the glass in the DFT code, 6 runs (112 atoms): 341 to 787 s each on 16 vCPUs (Intel Xeon).", "levels of the glass in the DFT code, once with HSE06 and twice with dielectric-dependent PBE0, 6 runs (112 atoms): 690 to 1,390 s each on 16 vCPUs (Intel Xeon).", "melt and quench of the insulator on the channel with PET-MAD, 10 runs (281 atoms): 722 to 1,488 s each on 16 vCPUs (AMD EPYC, Intel Xeon).", "r²SCAN relaxation of the stack in the DFT code, 10 runs (377 atoms): 362 to 804 s each on 16 vCPUs (Intel Xeon)."]}